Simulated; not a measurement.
{"formula": "Ca4GaSn", "space_group": "C2/c", "property": "optical response and colour of a metal", "method": {"name": "r²SCAN", "program": "dft", "known_error": "In our tests on 21 metals, its reflectance near 633 nm missed the measured one by 4 percentage points in the median, but by 19 to 28 in copper, TiN and AuAl₂, and in an earlier test by 38 in VN."}, "notes": ["The spectrum is that of independent particles, without local fields or spin–orbit coupling. The free electrons' damping isn't calculated, but taken as 0.1 eV. The transitions between bands are smeared by 0.1 eV, and their lifetimes, which would smooth peaks and dips, are left out.", "A reflectance is a flat surface's at normal incidence, and the colour is that of its mirror reflection in daylight. They and ε are means over polarisations. The film is free-standing and has that mean ε, and the sunlight is AM1.5G. The sphere is far smaller than the wavelength, and a value for a range is a mean over photon energy.", "The lowest plasmon is taken as the first energy at which ε₁ rises through zero with an ε₂ under 2, or under 5 if that zero is sharp. The strongest peak of energy loss can lie far higher. Over 8 eV ε₁ often grazes zero, so the plasmon can be many eV wide, and another zero could have counted. Its energy hasn't been tested against measurement."], "structure": {"cell": {"a": 9.783, "b": 14.162, "c": 6.63, "beta": 120.02}, "sites": [["Ca", "8f", 0.1225, 0.1716, 0.0795], ["Ca", "8f", 0.2041, 0.4426, 0.2791], ["Ga", "4e", 0, 0.0092, 0.25], ["Sn", "4e", 0, 0.6399, 0.25]], "relaxed_in": "r²SCAN", "starting_structure": "a calculated one from the Alexandria database"}, "values": {"unscreened_plasma_energy_of_free_electrons_eV": 2.24, "least_unscreened_plasma_energy_over_polarisations_eV": 0.92, "polarisation_of_plasmon_and_onset": "in the direction in which the crystal conducts best", "lowest_plasmon_eV": 11.05, "interband_onset_eV": null, "reflectance_percent": {"450 nm": 48, "550 nm": 53, "633 nm": 49, "650 nm": 50}, "permittivity_at_633_nm": {"ε1": 0.47, "ε2": 15}, "interband_ε2": {"0.5 eV": 18, "0.75 eV": 19, "1 eV": 20, "1.25 eV": 20, "1.5 eV": 19, "2 eV": 15, "3 eV": 6.8, "5 eV": 4.9}, "colour_CIELAB": {"L*": 77, "a*": -4, "b*": 4, "C*": 5}, "sunlight_absorbed_by_an_opaque_piece_percent": 50, "daylight_through_a_10_nm_film_percent": 32, "width_of_hyperbolic_range_eV": 0.16, "absorption_of_a_small_sphere_in_water_um2_per_um3": {"400 to 700 nm": 27, "700 to 1350 nm": 6.5}, "mean_interband_ε2_from_800_to_2500_nm": 20}, "ground_state": {"method": "r²SCAN", "program": "dft", "energy_above_hull_meV_per_atom": 58, "magnetic_order": "none"}, "notes_on_the_results": {"notes": ["The free electrons' plasma energy is 2.24 eV (3.6 along c, 1.2 perpendicular to the bc plane and 0.9 along b). The plasmon is given for light polarised in the direction in which the crystal conducts best. That polarisation's ε₁ first rises through zero at 0.97 eV, but with an ε₂ of 17 that is too damped to count as a plasmon. The lowest zero that is sharp, or has little loss, is the plasmon at 11.05 eV.", "Up to 8 eV, the mean ε₂ of the transitions between bands has local peaks of 21 at 1.1 eV and 5.4 at 4.8 eV. For light polarised in the direction in which the crystal conducts best, the ε₂ of the transitions between bands is already over 1 at 0.3 eV, the lowest energy that is looked at, so no onset is given. A clear window, in which it stays under 1 just above the plasmon, is looked for only where the plasmon lies under 5 eV.", "At 633 nm, by axis, ε is −4.0 + 12i at 4° from c, 2.1 + 16i along b and 3.3 + 16i nearly perpendicular to the bc plane. Depending on the polarisation, the reflectance runs from 47 to 53%, a contrast of 6 points.", "The absorption of a small sphere of it in water has no strong, clear peak between 0.5 and 5 eV, but rises to 84 μm² per μm³ by 5 eV. The sphere's plasmon needs ε₁ near −3.5 and a small ε₂.", "From 0.3 eV, the lowest energy that is looked at, to 0.46 eV the crystal is hyperbolic: ε₁ is negative for one polarisation and positive for another, and in both larger in size than ε₂. The loss matters least at 0.32 eV, where ε is −91 + 41i along c and 24 + 10i perpendicular to the bc plane. Its upper end is set by the negative ε₁, and just beyond it ε is −26 + 27i at 4° from c."]}, "run_times": {"this_property": ["r²SCAN single point with independent-particle optics (12 atoms, 175 k-points, 214 bands, k·p interpolation between the k-points): 2.1 min on 16 vCPUs (AMD EPYC)."]}}